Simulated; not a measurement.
{"formula": "LaCoIn5", "space_group": "P4/mmm", "property": "phonon spectrum", "method": {"name": "harmonic phonons by finite displacements in r²SCAN", "program": "The DFT code for the forces and phonopy 4.13 for the interpolation, with our own scripts for the force constants and sums", "known_error": "In our tests on crystals that r²SCAN makes magnetic metals, the highest optical frequency at Γ, without any longitudinal shift, was typically 4% from the measured one and at worst 19% (12 crystals), but it gave a stable ferromagnet (hcp Co) a large imaginary mode in two programs."}, "notes": ["The force constants are from frozen waves at 7 distinct wavevectors, on a superlattice that is at least 13 Å across.", "The electrons are smeared by 0.15 eV, which weakens any anomaly that comes from the Fermi surface.", "The sums over the modes are given whether or not the crystal survives to each temperature, and leave out anharmonicity, thermal expansion, the electrons' part and the spins' part.", "The k-points can move a metal's low modes far: in our tests a denser mesh raised one by half in one metal, and made a large imaginary one real in another.", "The spectrum is that of this magnetic state, and weak moments that the real metal lacks could hide an instability.", "An instability that the Fermi surface causes between the calculated wavevectors could be missed, as could a weak one to a uniform strain.", "The Debye temperature is that of a Debye spectrum with the same mean frequency, and can lie far from the usual one, which rests on the sound waves.", "The dispersion's lines are in the reciprocal axes of the conventional cell, and run from Γ up to the wave that doubles the primitive cell. A point with * is interpolated, which is least sure for the lowest branches, and can make a real mode imaginary.", "The remaining notes are on the crystal's structure and ground state.", "r²SCAN puts the magnetic metals Cr, Fe and Co too low in energy beside many of their compounds, so one that has been made can seem unstable, most of all where that element is among its competing phases."], "caution": "The crystal's structure or ground state is in some doubt; see the notes after the results.", "values": {"has_imaginary_modes": false, "highest_frequency_cm-1": 186, "optical_frequencies_at_gamma_cm-1": [62, 62, 72, 80, 81, 81, 103, 103, 117, 117, 128, 153, 154, 154, 156, 161, 180, 180], "frequencies_at_zone_boundary_cm-1": {"M": [36, 46, 46, 73, 81, 81, 86, 86, 94, 95, 101, 111, 136, 137, 137, 137, 163, 163, 175, 186, 186], "Z": [38, 38, 48, 48, 65, 76, 78, 78, 86, 99, 111, 111, 111, 111, 151, 160, 160, 163, 170, 178, 178], "A": [39, 40, 52, 66, 66, 80, 86, 86, 91, 98, 99, 100, 109, 147, 147, 157, 157, 164, 169, 185, 185], "X": [52, 59, 69, 73, 74, 80, 83, 85, 91, 109, 110, 110, 115, 120, 135, 141, 158, 159, 162, 173, 186], "R": [57, 68, 71, 72, 80, 81, 84, 86, 91, 96, 100, 109, 115, 135, 143, 148, 149, 161, 162, 175, 183]}, "dispersion_cm-1": {"(ζ, 0, 0)": {"ζ = 0": [0, 0, 0, 62, 62, 72, 80, 81, 81, 103, 103, 117, 117, 128, 153, 154, 154, 156, 161, 180, 180], "ζ = 1/8*": [18, 24, 33, 61, 63, 72, 80, 83, 84, 101, 105, 110, 116, 134, 146, 151, 156, 157, 163, 180, 180], "ζ = 1/4*": [34, 45, 60, 61, 67, 70, 82, 89, 94, 96, 102, 110, 114, 138, 139, 145, 157, 158, 164, 177, 182], "ζ = 3/8*": [46, 60, 61, 70, 71, 80, 84, 87, 94, 99, 104, 111, 114, 129, 138, 141, 157, 161, 161, 174, 185], "ζ = 1/2": [52, 59, 69, 73, 74, 80, 83, 85, 91, 109, 110, 110, 115, 120, 135, 141, 158, 159, 162, 173, 186]}, "(ζ, ζ, 0)": {"ζ = 0": [0, 0, 0, 62, 62, 72, 80, 81, 81, 103, 103, 117, 117, 128, 153, 154, 154, 156, 161, 180, 180], "ζ = 1/8*": [25, 28, 49, 60, 64, 72, 81, 81, 92, 103, 104, 108, 114, 137, 144, 145, 157, 161, 163, 178, 181], "ζ = 1/4*": [45, 48, 52, 68, 75, 79, 83, 86, 99, 101, 104, 105, 113, 128, 139, 142, 163, 165, 165, 178, 182], "ζ = 3/8*": [42, 48, 51, 75, 78, 79, 85, 90, 97, 98, 99, 107, 127, 133, 137, 139, 164, 165, 172, 183, 184], "ζ = 1/2": [36, 46, 46, 73, 81, 81, 86, 86, 94, 95, 101, 111, 136, 137, 137, 137, 163, 163, 175, 186, 186]}, "(0, 0, ζ)": {"ζ = 0": [0, 0, 0, 62, 62, 72, 80, 81, 81, 103, 103, 117, 117, 128, 153, 154, 154, 156, 161, 180, 180], "ζ = 1/8*": [12, 12, 22, 61, 61, 72, 80, 80, 81, 104, 104, 117, 117, 124, 153, 155, 155, 157, 163, 180, 180], "ζ = 1/4*": [23, 23, 42, 57, 57, 72, 79, 79, 83, 106, 106, 115, 115, 116, 152, 157, 157, 159, 166, 179, 179], "ζ = 3/8*": [33, 33, 52, 52, 59, 74, 78, 78, 85, 106, 109, 109, 114, 114, 151, 159, 159, 162, 169, 179, 179], "ζ = 1/2": [38, 38, 48, 48, 65, 76, 78, 78, 86, 99, 111, 111, 111, 111, 151, 160, 160, 163, 170, 178, 178]}}, "density_of_states": {"bin_width_cm-1": 10, "percent_of_modes": [0, 0, 0, 1, 4, 7, 6, 9, 9, 8, 12, 4, 2, 5, 7, 6, 9, 4, 6]}, "mean_frequency_cm-1": 111, "mean_frequency_by_element_cm-1": {"La": 121, "Co": 156, "In": 100}, "debye_temperature_of_the_mean_frequency_K": 212, "widest_gap_cm-1": 0, "zero_point_energy_meV_per_atom": 20.6, "vibrational_free_energy_meV_per_atom": {"50 K": 19, "100 K": 13, "200 K": -14, "298 K": -54, "600 K": -218, "1000 K": -496}, "vibrational_entropy_J_per_K_mol_atoms": {"50 K": 6.8, "100 K": 18.1, "200 K": 33.4, "298 K": 43.0, "600 K": 60.2, "1000 K": 72.9}, "isochoric_heat_capacity_J_per_K_mol_atoms": {"50 K": 12.1, "100 K": 20.0, "200 K": 23.5, "298 K": 24.3, "600 K": 24.8, "1000 K": 24.9}, "isochoric_specific_heat_at_298_K_J_per_g_K": 0.22, "mean_on_site_force_constant_N_per_m": {"La": 131, "Co": 89, "In": 77}, "rms_displacement_along_one_axis_at_298_K_Å": {"La": 0.077, "Co": 0.088, "In": 0.103}, "rms_displacement_along_one_axis_at_0_K_Å": {"La": 0.034, "Co": 0.045, "In": 0.042}, "rms_displacement_by_axis_at_298_K_Å": {"La": {"c": 0.083, "perpendicular to c": 0.074}, "Co": {"c": 0.095, "perpendicular to c": 0.085}, "In": {"c": 0.101, "perpendicular to c": 0.104}}}, "structure": {"cell": {"a": 4.644, "c": 7.643}, "sites": [["La", "1a", 0, 0, 0], ["Co", "1b", 0, 0, 0.5], ["In", "1c", 0.5, 0.5, 0], ["In", "4i", 0, 0.5, 0.3124]], "relaxed_in": "r²SCAN", "starting_structure": "a calculated one from the Materials Project"}, "ground_state": {"method": "r²SCAN", "program": "dft", "energy_above_hull_meV_per_atom": 16, "magnetic_order": "antiferromagnetic"}, "notes_on_the_results": {"notes": ["The zone's boundary is listed only where a wave doubles the cell. The softest mode there has 100% of its kinetic energy on In, and moves the atoms mostly perpendicular to c. In moves furthest.", "The spectrum has no gap wider than 6 cm⁻¹.", "The forces are those of its calculated antiferromagnetic order at 0 K.", "The remaining notes are on the crystal's structure and ground state.", "Only some starts reach its moments, and DFT often gives such a metal moments that the real one lacks, so this one's may not be real."]}, "run_times": {"this_property": ["r²SCAN single point, 31 runs (spin-polarised): from 14 s (14 atoms, 256 k-points) to 5.5 min (28 atoms, 128 k-points) on 16 vCPUs, summing to 68 min.", "phonopy, phonon spectrum and thermal properties from given force constants (7 atoms): 1 s on 4 vCPUs (Intel Xeon).", "phonopy, phonon density of states from given force constants (7 atoms): 1 s on 4 vCPUs (Intel Xeon).", "phonopy, phonon dispersion from given force constants (7 atoms): 1 s on 4 vCPUs (Intel Xeon).", "Together these used 18 vCPU-hours."]}}